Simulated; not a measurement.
{"material": "amorphous Al₂Zr₂O₇ on Si", "family": "amorphous insulators on silicon, germanium and other cubic channels", "design": {"channel": "Si", "host": "Al", "guest": "Zr", "share": 0.5, "nitrogen": 0}, "what": "one periodic stack of amorphous Al₂Zr₂O₇ and Si(001), with two interfaces", "formula": "Al22Zr22O93Si88", "method": "A stack is periodic, with two abrupt interfaces on Si(001), and has no native oxide, interlayer, hydrogen or fixed charge. The insulator has just enough extra anions to take the electrons of the faces' cut bonds. The insulator was melted and quenched between the faces by the learned potential PET-MAD, with every mass set to 25 u, under restraints that keep the channel whole, its back bonds free of anions, the anions apart and the film unpolarised. Then r²SCAN relaxed it for up to about eight steps at one k-point, with the channel's inner planes held, and lined up the two sides by the potentials at their atoms. The insulator's edges are medians over 6 cells of the glass alone, which PET-MAD quenched and r²SCAN relaxed. They are from PBE0 with 1/ε∞ of exact exchange, in one snapshot of PET-MAD's zero-point and 300 K vibrations. The channel's edges are HSE06's at r²SCAN's lattice, with the valence edge raised as spin–orbit coupling raises r²SCAN's. The code is our DFT code, but for the channel's lattice and spin–orbit shift and the glass's ε∞, which are VASP's.", "check_against_measurements": {"summary": "This method failed its check, against internal photoemission from one group on 12 channels and photoemission from seven groups on silicon. Between channels, a change in the insulator's conduction edge over the channel's valence edge was 0.68 eV off (root mean square), where 0.5 was allowed and predicting no change gives 0.70. A change of insulator was 0.69 eV off for electrons, against 0.64, and 0.87 for holes, against 0.92. Without silica, both were about twice as far off as predicting no change. Against internal photoemission, the conduction edges of insulators other than silica lay 0.5 eV too low on silicon, on average, and 0.5 eV too high on germanium. Barriers for holes were 0.7 eV too high on average, and Al₂O₃'s and HfO₂'s on silicon 0.9 to 2.3 eV too high. Nine of the alloy channels weren't compared, SiGe among them. The channel's gap, which the barrier for electrons subtracts, is unchecked, as are the density, the permittivity and the bonds.", "properties": {}}, "caveats": ["The potential feels no long-range field, and it sets where the ions near the interface end up, and so the interface's dipole. Melting eight pairs again in r²SCAN moved their mean barriers by up to 0.7 eV, and the standard errors leave that out.", "A stack has a gap if r²SCAN gives it over 0.3 eV at its one k-point. The others are averaged in, and the mean is unsound if they are the majority.", "By our own rule, a cell is partly crystallised if its cations' strongest Bragg peak is over half a perfect crystal's. Glassy ones have 0.15 to 0.4 of it, and some lie between.", "The hybrid's gaps of these glasses can miss those of real films by about 2 eV either way. Silica's is 9.9 eV against a measured 8.9 (Afanas'ev and Stesmans, 2000)."], "against_photoemission": "This very pair wasn't compared. In the check's Al₂O₃ on Si, the insulator's conduction edge over the channel's valence edge is 1.37 eV below the median of 4 series of measurements (whose values span 0.6 eV), and the barrier for holes is 1.87 eV above the median of 6 series of measurements (whose values span 1.0 eV). In the check's Al₂Hf₂O₇ on Si, the insulator's conduction edge over the channel's valence edge is 0.76 eV below one group's measured value, and the barrier for holes is 1.77 eV above one group's measured value. In the check's AlLaO₃ on Si, the insulator's conduction edge over the channel's valence edge is within 0.1 eV of one group's measured value, and the barrier for holes is 0.36 eV above what follows from that group's gap of the insulator. In the check's ZrO₂ on Si, the insulator's conduction edge over the channel's valence edge is 0.57 eV below the median of 3 series of measurements (whose values span 1.0 eV), and the barrier for holes is 0.30 eV above the median of 3 series of measurements (whose values span 0.6 eV). This design may miss by another amount.", "this_stack": {"electron_barrier_ev": 1.361, "hole_barrier_ev": 3.856, "r2scan_gap_at_one_k_point_ev": 1.179}, "mean_of_all_stacks": {"electron_barrier_ev": 1.27, "hole_barrier_ev": 3.947, "percent_with_a_gap": 100.0}, "partly_crystallised": false, "strongest_bragg_peak_of_the_cations": 0.248, "mean_atom_of_the_channel_faces": {"bonds_to_insulator_anions": 2.0, "bonds_to_insulator_cations": 0.0, "bonds_along_the_face": 0.0, "share_with_under_four_bonds": 0.0}, "largest_force_left_ev_angstrom": 0.066, "quench_ps": 14.1, "structure_from_learned_potential": {"lattice_angstrom": [[10.88, 0.0, 0.0], [0.0, 10.88, 0.0], [0.0, 0.0, 30.191]], "sites_fractional": [["Si", 0.0319, 0.0178, 0.4578], ["Si", 0.2388, 0.229, 0.4462], ["Si", 0.0283, 0.5152, 0.4551], ["Si", 0.2256, 0.7298, 0.4461], ["Si", 0.5129, 0.0329, 0.457], ["Si", 0.7354, 0.2271, 0.4571], ["Si", 0.5112, 0.5295, 0.4472], ["Si", 0.7289, 0.7337, 0.451], ["Si", 0.1233, 0.3733, 0.4059], ["Si", 0.382, 0.1248, 0.4036], ["Si", 0.118, 0.8757, 0.4055], ["Si", 0.3718, 0.6296, 0.4015], ["Si", 0.6277, 0.3736, 0.4104], ["Si", 0.8767, 0.1193, 0.4111], ["Si", 0.6188, 0.8814, 0.4101], ["Si", 0.8748, 0.619, 0.4097], ["Si", 0.995, 0.2475, 0.3622], ["Si", 0.2506, 0.9974, 0.3609], ["Si", 0.9943, 0.7481, 0.3616], ["Si", 0.2486, 0.4964, 0.3598], ["Si", 0.5035, 0.255, 0.361], ["Si", 0.7513, 0.9987, 0.3632], ["Si", 0.5019, 0.7565, 0.3605], ["Si", 0.7505, 0.4974, 0.3626], ["Si", 0.125, 0.125, 0.3153], ["Si", 0.375, 0.375, 0.3153], ["Si", 0.125, 0.625, 0.3153], ["Si", 0.375, 0.875, 0.3153], ["Si", 0.625, 0.125, 0.3153], ["Si", 0.875, 0.375, 0.3153], ["Si", 0.625, 0.625, 0.3153], ["Si", 0.875, 0.875, 0.3153], ["Si", 0.0, 0.0, 0.2703], ["Si", 0.25, 0.25, 0.2703], ["Si", 0.0, 0.5, 0.2703], ["Si", 0.25, 0.75, 0.2703], ["Si", 0.5, 0.0, 0.2703], ["Si", 0.75, 0.25, 0.2703], ["Si", 0.5, 0.5, 0.2703], ["Si", 0.75, 0.75, 0.2703], ["Si", 0.125, 0.375, 0.2252], ["Si", 0.375, 0.125, 0.2252], ["Si", 0.125, 0.875, 0.2252], ["Si", 0.375, 0.625, 0.2252], ["Si", 0.625, 0.375, 0.2252], ["Si", 0.875, 0.125, 0.2252], ["Si", 0.625, 0.875, 0.2252], ["Si", 0.875, 0.625, 0.2252], ["Si", 0.0, 0.25, 0.1802], ["Si", 0.25, 0.0, 0.1802], ["Si", 0.0, 0.75, 0.1802], ["Si", 0.25, 0.5, 0.1802], ["Si", 0.5, 0.25, 0.1802], ["Si", 0.75, 0.0, 0.1802], ["Si", 0.5, 0.75, 0.1802], ["Si", 0.75, 0.5, 0.1802], ["Si", 0.125, 0.125, 0.1351], ["Si", 0.375, 0.375, 0.1351], ["Si", 0.125, 0.625, 0.1351], ["Si", 0.375, 0.875, 0.1351], ["Si", 0.625, 0.125, 0.1351], ["Si", 0.875, 0.375, 0.1351], ["Si", 0.625, 0.625, 0.1351], ["Si", 0.875, 0.875, 0.1351], ["Si", 0.9984, 0.0008, 0.0894], ["Si", 0.2475, 0.2559, 0.0885], ["Si", 0.9966, 0.5077, 0.0899], ["Si", 0.255, 0.746, 0.09], ["Si", 0.5011, 0.0032, 0.0885], ["Si", 0.7501, 0.2486, 0.0928], ["Si", 0.4961, 0.5041, 0.0885], ["Si", 0.7478, 0.756, 0.0871], ["Si", 0.124, 0.3891, 0.0441], ["Si", 0.3798, 0.137, 0.0441], ["Si", 0.1296, 0.8738, 0.0479], ["Si", 0.3797, 0.6313, 0.039], ["Si", 0.6284, 0.3748, 0.0496], ["Si", 0.8726, 0.1315, 0.0456], ["Si", 0.6285, 0.8856, 0.0393], ["Si", 0.8776, 0.6348, 0.0423], ["Si", 0.9714, 0.2846, 0.0045], ["Si", 0.2688, 0.9889, 0.0057], ["Si", 0.0232, 0.7455, 0.9978], ["Si", 0.2262, 0.5308, 0.9954], ["Si", 0.5239, 0.2476, 0.9997], ["Si", 0.7328, 0.0407, 0.9951], ["Si", 0.4807, 0.7864, 0.9934], ["Si", 0.7626, 0.4845, 0.0048], ["O", 0.2971, 0.9812, 0.8802], ["O", 0.0305, 0.2241, 0.9612], ["O", 0.1935, 0.3605, 0.6592], ["O", 0.6215, 0.1393, 0.9833], ["O", 0.4721, 0.8226, 0.6482], ["O", 0.0071, 0.9754, 0.508], ["O", 0.7094, 0.196, 0.8199], ["Al", 0.4091, 0.7477, 0.603], ["O", 0.9476, 0.777, 0.6599], ["Zr", 0.5826, 0.456, 0.6336], ["O", 0.8772, 0.6641, 0.8171], ["Zr", 0.1445, 0.5962, 0.8948], ["Al", 0.3453, 0.8853, 0.5275], ["O", 0.2633, 0.6889, 0.6017], ["O", 0.201, 0.0348, 0.9609], ["O", 0.5507, 0.4223, 0.5643], ["Al", 0.9324, 0.3837, 0.8746], ["O", 0.0013, 0.4623, 0.5054], ["O", 0.9806, 0.6383, 0.8958], ["Zr", 0.907, 0.5265, 0.7666], ["O", 0.2844, 0.7888, 0.4889], ["Al", 0.9803, 0.6298, 0.6796], ["Zr", 0.3594, 0.3658, 0.5442], ["O", 0.0868, 0.4426, 0.7452], ["O", 0.6486, 0.6221, 0.8623], ["O", 0.0816, 0.5759, 0.6371], ["Zr", 0.6763, 0.9904, 0.7419], ["O", 0.4932, 0.9368, 0.7295], ["Al", 0.6302, 0.6013, 0.7182], ["Zr", 0.3677, 0.7975, 0.7112], ["O", 0.9258, 0.4037, 0.8173], ["O", 0.9059, 0.8837, 0.7581], ["O", 0.1497, 0.1453, 0.8381], ["O", 0.3026, 0.2904, 0.4892], ["O", 0.8124, 0.3565, 0.7513], ["O", 0.2136, 0.4622, 0.572], ["Al", 0.1844, 0.9294, 0.9176], ["Zr", 0.7236, 0.1151, 0.8837], ["Al", 0.8048, 0.7752, 0.7825], ["Zr", 0.8625, 0.9557, 0.6506], ["Al", 0.0536, 0.5125, 0.5775], ["O", 0.4165, 0.3862, 0.6443], ["O", 0.4453, 0.7465, 0.8426], ["O", 0.7419, 0.3393, 0.6385], ["O", 0.8063, 0.0846, 0.7002], ["Al", 0.3034, 0.2414, 0.6387], ["O", 0.7594, 0.646, 0.749], ["Al", 0.5697, 0.2586, 0.797], ["Zr", 0.5562, 0.6019, 0.5413], ["O", 0.2076, 0.7771, 0.8992], ["Al", 0.9534, 0.1374, 0.7181], ["O", 0.6744, 0.5292, 0.9647], ["O", 0.4191, 0.2056, 0.81], ["O", 0.7909, 0.7913, 0.4956], ["O", 0.4639, 0.781, 0.5507], ["O", 0.9409, 0.2846, 0.6809], ["Zr", 0.0764, 0.0616, 0.5697], ["Zr", 0.279, 0.5236, 0.64], ["Al", 0.943, 0.3228, 0.5272], ["O", 0.5068, 0.6633, 0.7489], ["O", 0.7945, 0.0159, 0.9454], ["O", 0.026, 0.9997, 0.6911], ["O", 0.1726, 0.1203, 0.6289], ["O", 0.7822, 0.7858, 0.8989], ["O", 0.6238, 0.1307, 0.4709], ["Zr", 0.8449, 0.7705, 0.5576], ["O", 0.6644, 0.2781, 0.9037], ["Al", 0.6361, 0.7964, 0.6473], ["O", 0.2612, 0.7598, 0.7646], ["O", 0.8087, 0.2816, 0.4997], ["O", 0.8673, 0.3845, 0.9875], ["Zr", 0.0823, 0.8526, 0.7368], ["O", 0.0441, 0.9934, 0.8974], ["Al", 0.0908, 0.3348, 0.7022], ["O", 0.4741, 0.3326, 0.959], ["O", 0.8815, 0.5141, 0.6939], ["Zr", 0.111, 0.7839, 0.6139], ["Zr", 0.0008, 0.0327, 0.8272], ["Al", 0.3672, 0.3721, 0.9176], ["O", 0.0005, 0.6679, 0.5665], ["O", 0.6184, 0.6318, 0.4702], ["O", 0.5933, 0.9901, 0.8817], ["O", 0.3041, 0.6038, 0.6992], ["O", 0.353, 0.2294, 0.5833], ["O", 0.1228, 0.6367, 0.9781], ["Zr", 0.2789, 0.8309, 0.8342], ["Zr", 0.6318, 0.4536, 0.9065], ["O", 0.2247, 0.9181, 0.5682], ["Zr", 0.2196, 0.5696, 0.7647], ["O", 0.6416, 0.6401, 0.6607], ["O", 0.3381, 0.159, 0.6883], ["O", 0.1909, 0.8063, 0.6742], ["O", 0.979, 0.8327, 0.958], ["Al", 0.8936, 0.9068, 0.9147], ["O", 0.052, 0.2115, 0.5376], ["O", 0.3542, 0.481, 0.7888], ["O", 0.8478, 0.9825, 0.8599], ["O", 0.466, 0.5955, 0.6059], ["O", 0.9742, 0.9056, 0.5916], ["O", 0.4533, 0.4685, 0.8816], ["O", 0.1442, 0.1188, 0.4593], ["O", 0.9058, 0.1185, 0.6111], ["O", 0.3672, 0.8845, 0.9878], ["O", 0.2658, 0.4817, 0.9451], ["Al", 0.7842, 0.381, 0.6949], ["O", 0.2509, 0.9668, 0.7232], ["O", 0.0847, 0.3964, 0.8926], ["O", 0.9205, 0.2184, 0.8713], ["O", 0.1148, 0.1874, 0.7231], ["O", 0.7225, 0.6324, 0.5635], ["O", 0.5761, 0.1549, 0.7491], ["O", 0.2973, 0.2391, 0.8954], ["O", 0.8133, 0.4797, 0.8898], ["Al", 0.8446, 0.269, 0.7993], ["O", 0.1295, 0.6232, 0.4627], ["Zr", 0.5002, 0.5647, 0.8143], ["Al", 0.8868, 0.2754, 0.6234], ["Al", 0.8272, 0.6414, 0.8738], ["Zr", 0.3952, 0.0882, 0.7494], ["O", 0.5275, 0.762, 0.943], ["O", 0.7367, 0.857, 0.6056], ["Al", 0.3161, 0.1176, 0.846], ["Zr", 0.1106, 0.2063, 0.9034], ["O", 0.1854, 0.6271, 0.83], ["O", 0.4443, 0.5054, 0.4955], ["O", 0.1074, 0.8967, 0.8046], ["O", 0.926, 0.1424, 0.7771], ["O", 0.6304, 0.4438, 0.7019], ["O", 0.0358, 0.6651, 0.7353], ["O", 0.3426, 0.9914, 0.8033], ["O", 0.598, 0.4158, 0.8042], ["Al", 0.1844, 0.077, 0.6855], ["O", 0.4356, 0.9946, 0.5002], ["Zr", 0.5929, 0.8071, 0.8838], ["O", 0.6833, 0.8758, 0.7927], ["O", 0.9444, 0.3858, 0.584], ["O", 0.7098, 0.8807, 0.6883]]}, "structure_after_r2scan": {"lattice_angstrom": [[10.88, 0.0, 0.0], [0.0, 10.88, 0.0], [0.0, 0.0, 30.191]], "sites_fractional": [["Si", 0.0315, 0.0152, 0.456], ["Si", 0.238, 0.2261, 0.4449], ["Si", 0.0295, 0.5131, 0.455], ["Si", 0.2266, 0.7264, 0.4457], ["Si", 0.5138, 0.0297, 0.4562], ["Si", 0.7344, 0.2244, 0.4557], ["Si", 0.5108, 0.5254, 0.4459], ["Si", 0.7278, 0.7297, 0.4501], ["Si", 0.123, 0.3719, 0.4058], ["Si", 0.3823, 0.1223, 0.4034], ["Si", 0.1192, 0.8729, 0.4055], ["Si", 0.3719, 0.6275, 0.4011], ["Si", 0.6275, 0.3713, 0.4099], ["Si", 0.8764, 0.1177, 0.4107], ["Si", 0.619, 0.879, 0.41], ["Si", 0.8749, 0.6166, 0.4098], ["Si", 0.9946, 0.2465, 0.3619], ["Si", 0.25, 0.9964, 0.3606], ["Si", 0.9946, 0.7469, 0.3614], ["Si", 0.2478, 0.4955, 0.3594], ["Si", 0.5028, 0.2532, 0.3605], ["Si", 0.7506, 0.9976, 0.3627], ["Si", 0.5016, 0.7553, 0.3602], ["Si", 0.75, 0.4964, 0.3622], ["Si", 0.125, 0.125, 0.3153], ["Si", 0.375, 0.375, 0.3153], ["Si", 0.125, 0.625, 0.3153], ["Si", 0.375, 0.875, 0.3153], ["Si", 0.625, 0.125, 0.3153], ["Si", 0.875, 0.375, 0.3153], ["Si", 0.625, 0.625, 0.3153], ["Si", 0.875, 0.875, 0.3153], ["Si", 0.0, 0.0, 0.2703], ["Si", 0.25, 0.25, 0.2703], ["Si", 0.0, 0.5, 0.2703], ["Si", 0.25, 0.75, 0.2703], ["Si", 0.5, 0.0, 0.2703], ["Si", 0.75, 0.25, 0.2703], ["Si", 0.5, 0.5, 0.2703], ["Si", 0.75, 0.75, 0.2703], ["Si", 0.125, 0.375, 0.2252], ["Si", 0.375, 0.125, 0.2252], ["Si", 0.125, 0.875, 0.2252], ["Si", 0.375, 0.625, 0.2252], ["Si", 0.625, 0.375, 0.2252], ["Si", 0.875, 0.125, 0.2252], ["Si", 0.625, 0.875, 0.2252], ["Si", 0.875, 0.625, 0.2252], ["Si", 0.0, 0.25, 0.1802], ["Si", 0.25, 0.0, 0.1802], ["Si", 0.0, 0.75, 0.1802], ["Si", 0.25, 0.5, 0.1802], ["Si", 0.5, 0.25, 0.1802], ["Si", 0.75, 0.0, 0.1802], ["Si", 0.5, 0.75, 0.1802], ["Si", 0.75, 0.5, 0.1802], ["Si", 0.125, 0.125, 0.1351], ["Si", 0.375, 0.375, 0.1351], ["Si", 0.125, 0.625, 0.1351], ["Si", 0.375, 0.875, 0.1351], ["Si", 0.625, 0.125, 0.1351], ["Si", 0.875, 0.375, 0.1351], ["Si", 0.625, 0.625, 0.1351], ["Si", 0.875, 0.875, 0.1351], ["Si", 0.9992, 0.999, 0.0894], ["Si", 0.2485, 0.2542, 0.0887], ["Si", 0.9973, 0.5069, 0.0896], ["Si", 0.2547, 0.7452, 0.0898], ["Si", 0.5009, 0.0027, 0.0882], ["Si", 0.7508, 0.2469, 0.0925], ["Si", 0.4968, 0.5024, 0.0887], ["Si", 0.7488, 0.7544, 0.0872], ["Si", 0.124, 0.3853, 0.0442], ["Si", 0.3781, 0.1349, 0.0431], ["Si", 0.1292, 0.872, 0.0471], ["Si", 0.3791, 0.6278, 0.0386], ["Si", 0.628, 0.3728, 0.0494], ["Si", 0.8732, 0.1278, 0.0452], ["Si", 0.6278, 0.8825, 0.0393], ["Si", 0.8768, 0.6326, 0.0413], ["Si", 0.9715, 0.2816, 0.0047], ["Si", 0.268, 0.9857, 0.0045], ["Si", 0.0256, 0.7403, 0.9974], ["Si", 0.2261, 0.525, 0.9957], ["Si", 0.5255, 0.2435, 0.9997], ["Si", 0.7321, 0.0362, 0.9955], ["Si", 0.4789, 0.7832, 0.9943], ["Si", 0.7634, 0.4799, 0.0045], ["O", 0.2903, 0.9683, 0.8796], ["O", 0.0317, 0.2208, 0.9613], ["O", 0.1912, 0.3486, 0.6581], ["O", 0.623, 0.136, 0.9827], ["O", 0.4681, 0.8084, 0.6482], ["O", 0.0086, 0.9706, 0.5066], ["O", 0.7068, 0.1812, 0.8188], ["Al", 0.4053, 0.7376, 0.602], ["O", 0.946, 0.7653, 0.659], ["Zr", 0.5808, 0.4461, 0.6321], ["O", 0.873, 0.6511, 0.8164], ["Zr", 0.1403, 0.5832, 0.8946], ["Al", 0.3477, 0.8805, 0.5269], ["O", 0.2604, 0.6779, 0.6013], ["O", 0.1977, 0.0275, 0.9594], ["O", 0.5496, 0.4138, 0.5633], ["Al", 0.9296, 0.3704, 0.8739], ["O", 0.0042, 0.4567, 0.5056], ["O", 0.9763, 0.6237, 0.8956], ["Zr", 0.9033, 0.5132, 0.7657], ["O", 0.287, 0.7852, 0.4883], ["Al", 0.9775, 0.6173, 0.6785], ["Zr", 0.3593, 0.3566, 0.5436], ["O", 0.0834, 0.4301, 0.7442], ["O", 0.6457, 0.6108, 0.8621], ["O", 0.0793, 0.5642, 0.6363], ["Zr", 0.6741, 0.9779, 0.7412], ["O", 0.4895, 0.924, 0.7292], ["Al", 0.6258, 0.5877, 0.7173], ["Zr", 0.3638, 0.7854, 0.7109], ["O", 0.9202, 0.3897, 0.8164], ["O", 0.8999, 0.8682, 0.7556], ["O", 0.1487, 0.1348, 0.8378], ["O", 0.3015, 0.2851, 0.4886], ["O", 0.8089, 0.3426, 0.7497], ["O", 0.213, 0.4528, 0.5714], ["Al", 0.1768, 0.9165, 0.9177], ["Zr", 0.7211, 0.1018, 0.8834], ["Al", 0.8007, 0.7614, 0.7814], ["Zr", 0.8591, 0.9438, 0.6496], ["Al", 0.0526, 0.5026, 0.575], ["O", 0.4147, 0.3757, 0.6431], ["O", 0.4409, 0.734, 0.8428], ["O", 0.7404, 0.329, 0.6367], ["O", 0.8037, 0.0724, 0.6992], ["Al", 0.2993, 0.2283, 0.6375], ["O", 0.754, 0.6319, 0.7486], ["Al", 0.5672, 0.2454, 0.7964], ["Zr", 0.5548, 0.5937, 0.54], ["O", 0.2018, 0.7656, 0.8977], ["Al", 0.9505, 0.1254, 0.7172], ["O", 0.6761, 0.5219, 0.9635], ["O", 0.4176, 0.1915, 0.81], ["O", 0.7883, 0.7859, 0.4954], ["O", 0.4639, 0.7735, 0.5506], ["O", 0.938, 0.2727, 0.6795], ["Zr", 0.0736, 0.0504, 0.5677], ["Zr", 0.2775, 0.5117, 0.6391], ["Al", 0.9428, 0.3159, 0.5259], ["O", 0.5025, 0.6499, 0.7479], ["O", 0.7924, 0.0061, 0.9455], ["O", 0.0232, 0.9877, 0.6906], ["O", 0.1704, 0.1079, 0.6283], ["O", 0.7797, 0.7739, 0.8989], ["O", 0.6233, 0.1286, 0.4705], ["Zr", 0.8426, 0.7605, 0.5566], ["O", 0.6629, 0.2655, 0.9017], ["Al", 0.6323, 0.7845, 0.6465], ["O", 0.2565, 0.7468, 0.7641], ["O", 0.8081, 0.2776, 0.4986], ["O", 0.8674, 0.3801, 0.9868], ["Zr", 0.0776, 0.8402, 0.7361], ["O", 0.0397, 0.9861, 0.8969], ["Al", 0.0877, 0.3235, 0.7008], ["O", 0.4772, 0.3266, 0.9577], ["O", 0.8778, 0.5025, 0.6933], ["Zr", 0.1087, 0.773, 0.6131], ["Zr", 0.9992, 0.0243, 0.8273], ["Al", 0.3652, 0.3631, 0.9175], ["O", 0.9988, 0.6584, 0.5663], ["O", 0.6173, 0.6277, 0.4692], ["O", 0.5902, 0.9771, 0.8808], ["O", 0.3, 0.5906, 0.6985], ["O", 0.3509, 0.2192, 0.5824], ["O", 0.1235, 0.6306, 0.9776], ["Zr", 0.2743, 0.8188, 0.8337], ["Zr", 0.6292, 0.4412, 0.9069], ["O", 0.2252, 0.9091, 0.5679], ["Zr", 0.216, 0.5565, 0.7643], ["O", 0.6376, 0.6283, 0.6601], ["O", 0.3352, 0.1476, 0.6877], ["O", 0.1875, 0.7945, 0.674], ["O", 0.9872, 0.8249, 0.9554], ["Al", 0.89, 0.8965, 0.9144], ["O", 0.0506, 0.2038, 0.5377], ["O", 0.3516, 0.47, 0.7888], ["O", 0.8457, 0.9699, 0.8592], ["O", 0.4628, 0.5852, 0.6045], ["O", 0.9722, 0.8945, 0.5908], ["O", 0.4514, 0.4576, 0.8809], ["O", 0.1429, 0.117, 0.4587], ["O", 0.9035, 0.1068, 0.6103], ["O", 0.3671, 0.8823, 0.9865], ["O", 0.264, 0.4725, 0.9452], ["Al", 0.7814, 0.3691, 0.6933], ["O", 0.2475, 0.9553, 0.723], ["O", 0.0825, 0.3841, 0.8911], ["O", 0.9189, 0.2051, 0.8709], ["O", 0.1111, 0.1762, 0.7219], ["O", 0.7215, 0.622, 0.5627], ["O", 0.5728, 0.1421, 0.7486], ["O", 0.2963, 0.2286, 0.8958], ["O", 0.8096, 0.4664, 0.8885], ["Al", 0.8401, 0.256, 0.7977], ["O", 0.1301, 0.6209, 0.4635], ["Zr", 0.4977, 0.5524, 0.8139], ["Al", 0.8852, 0.2644, 0.6218], ["Al", 0.8231, 0.6288, 0.8733], ["Zr", 0.3919, 0.0755, 0.7489], ["O", 0.5254, 0.7534, 0.9439], ["O", 0.7348, 0.8447, 0.6054], ["Al", 0.3134, 0.1046, 0.8456], ["Zr", 0.1103, 0.1935, 0.9042], ["O", 0.179, 0.6126, 0.8295], ["O", 0.4446, 0.4988, 0.4944], ["O", 0.101, 0.886, 0.8039], ["O", 0.9234, 0.1297, 0.7763], ["O", 0.6275, 0.4311, 0.7004], ["O", 0.0318, 0.6527, 0.7343], ["O", 0.3382, 0.9787, 0.8029], ["O", 0.595, 0.4032, 0.8032], ["Al", 0.1818, 0.0646, 0.6849], ["O", 0.4378, 0.9904, 0.4999], ["Zr", 0.5885, 0.7939, 0.8843], ["O", 0.6795, 0.8624, 0.7917], ["O", 0.9435, 0.3764, 0.5831], ["O", 0.7055, 0.8697, 0.6872]]}, "definitions": "The barrier for holes is the channel's valence edge less the insulator's, and that for electrons is the insulator's conduction edge less the channel's. By our own rule, the glass's valence edge passes over one filled level for every 20 anions, which in oxides usually puts it 0.2 to 0.7 eV under the highest, and with nitrogen can put it further. Its conduction edge passes over up to as many empty levels that are spread over fewer than ten atoms.", "run_times": ["r²SCAN and HSE06 on the channel's crystal in our DFT code (8 atoms): 26 s on 16 vCPUs (Intel Xeon).", "melt, quench and vibrations of the glass with PET-MAD, 6 runs (110 atoms): 1,083 to 4,447 s each on 4 vCPUs (AMD EPYC, Intel Xeon).", "r²SCAN relaxation of the glass in our DFT code, 6 runs (110 atoms): 102 to 348 s each on 16 vCPUs (AMD EPYC, Intel Xeon).", "levels of the glass in our DFT code, once with HSE06 and twice with dielectric-dependent PBE0, 6 runs (110 atoms): 188 to 1,112 s each on 16 vCPUs (AMD EPYC, Intel Xeon).", "melt and quench of the insulator on the channel with PET-MAD, 10 runs (225 atoms): 626 to 2,172 s each on 16 vCPUs (AMD EPYC, Intel Xeon).", "r²SCAN relaxation of the stack in our DFT code, 10 runs (225 atoms): 92 to 371 s each on 16 vCPUs (AMD EPYC, Intel Xeon)."]}